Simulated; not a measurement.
{"formula": "LiCr2AsO6", "space_group": "R3", "property": "effective masses", "method": {"name": "r²SCAN+U without spin–orbit coupling or phonons, as the bare bands' conductivity masses, averaged over each edge's carriers at 300 K", "program": "The DFT code and BoltzTraP2 26.3.1"}, "notes": ["A carrier's mass is the harmonic mean over directions.", "The distance to the next band is the least at one k-point, among the states within 0.1 eV of the edge.", "A density-of-states mass is that of one band with both spins which would hold as many carriers.", "The moments are held in their order, which a real crystal may have lost at 300 K. Another order, even of nearly the same energy, can halve or double a heavy mass.", "These masses can depend strongly on the U, and with the same U two codes differed by a quarter in one of our tests. Real carriers in such a crystal may hop as small polarons, which are left out.", "Coordinates of k are in the reciprocal axes of the conventional cell.", "The remaining notes are on the crystal's structure and ground state.", "In our tests on oxides, the gap in r²SCAN with a U missed measured ones by 0.5 eV on average, and was about as often too wide as too narrow.", "r²SCAN+U can choose the wrong magnetic order, or give one to a crystal that really has none."], "caution": "Some of these results are doubtful; see the notes after them.", "structure": {"cell": {"a": 4.936, "c": 13.543}, "sites": [["Li", "3a", 0, 0, 0], ["Cr", "3a", 0, 0, 0.2145], ["Cr", "3a", 0, 0, 0.7202], ["As", "3a", 0, 0, 0.5247], ["O", "9b", 0.0233, 0.3371, 0.1258], ["O", "9b", 0.0502, 0.6772, 0.282]], "relaxed_in": "r²SCAN+U (U = 1 eV on Cr)", "starting_structure": "a calculated one from the Alexandria database"}, "values": {"electron_mass_mₑ": 2.0, "electron_masses_by_direction_mₑ": {"in the ab plane": 1.7, "along c": 2.8}, "electron_density_of_states_mass_mₑ": 2.8, "effective_density_of_conduction_states_at_300_K_per_cm3": 1.1e+20, "conduction_bottom_at": "zone-boundary point k = (0, 0.5, 1)", "distance_to_the_next_conduction_band_of_its_spin_eV": 0.35, "distance_to_the_conduction_bottom_of_the_other_spin_eV": 0.45, "hole_mass_mₑ": 8.2, "hole_masses_by_direction_mₑ": {"in the ab plane": 10, "along c": 5.6}, "hole_density_of_states_mass_mₑ": 13, "effective_density_of_valence_states_at_300_K_per_cm3": 1.2e+21, "valence_top_at": "near k = (0.51, −0.08, 0.1)", "distance_to_the_next_valence_band_of_its_spin_eV": 0.07, "distance_to_the_valence_top_of_the_other_spin_eV": 1.46}, "ground_state": {"method": "r²SCAN+U", "program": "dft", "energy_above_hull_meV_per_atom": 29, "magnetic_order": "ferromagnetic"}, "notes_on_the_results": {"on_the_method": {"known_error": "We have no test on magnets or on bands as narrow as its holes', whose masses depend strongly on the functional and the U, and whose real carriers often hop as small polarons."}}, "run_times": {"this_property": ["r²SCAN+U single point with band energies, 5 runs (10 atoms, 432 k-points, spin-polarised): from 18 s (bands at 114 k-points) to 35 s (bands at 254 k-points) on 16 vCPUs (Intel Xeon), summing to 2.3 min.", "r²SCAN+U single point with band energies (10 atoms, 432 k-points, bands at 1 k-point, spin-polarised): 41 s on 4 vCPUs (Intel Xeon).", "BoltzTraP2, band interpolation and Boltzmann transport (10 atoms, 6 bands, 621 irreducible k-points): 11 s on 4 vCPUs (AMD EPYC).", "Together these used 40 vCPU-minutes."]}}